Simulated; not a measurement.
{"formula": "K2Mg3S4", "space_group": "P2/c", "property": "effective masses", "method": {"name": "r²SCAN+rVV10 without spin–orbit coupling or phonons, as the bare bands' conductivity masses, averaged over each edge's carriers at 300 K", "program": "The DFT code and BoltzTraP2 26.3.1", "known_error": "In our tests against HSE06 with spin–orbit coupling, r²SCAN's mean masses were 8% off for the electrons of 12 semiconductors and 13% off for the holes of nine, which were mostly too light."}, "notes": ["A carrier's mass is the harmonic mean over directions.", "The distance to the next band is the least at one k-point, among the states within 0.1 eV of the edge.", "Coordinates of k are in the reciprocal axes of the conventional cell.", "The remaining notes are on the crystal's structure and ground state.", "The gap in r²SCAN+rVV10 is typically 20 to 30% too narrow, by our tests."], "values": {"electron_mass_mₑ": 0.32, "electron_masses_by_direction_mₑ": {"along b": 0.3, "along c": 0.32, "normal to the bc plane": 0.35}, "electron_density_of_states_mass_mₑ": 0.32, "effective_density_of_conduction_states_at_300_K_per_cm3": 4.5e+18, "conduction_bottom_at": "Γ", "distance_to_the_next_conduction_band_eV": 0.59, "hole_mass_mₑ": 1.6, "hole_masses_by_direction_mₑ": {"normal to the bc plane": 0.85, "along b": 2.8, "along c": 3.2}, "hole_density_of_states_mass_mₑ": 4.0, "effective_density_of_valence_states_at_300_K_per_cm3": 2e+20, "valence_top_at": "near k = (0, 0.33, 0)", "distance_to_the_next_valence_band_eV": 0.0}, "structure": {"cell": {"a": 7.293, "b": 5.985, "c": 11.008, "beta": 112.14}, "sites": [["K", "2a", 0, 0, 0], ["K", "2e", 0, 0.4983, 0.25], ["Mg", "2f", 0.5, 0.7506, 0.25], ["Mg", "4g", 0.4993, 0.25, 0.0294], ["S", "4g", 0.2887, 0.0329, 0.8319], ["S", "4g", 0.2886, 0.4656, 0.5624]], "relaxed_in": "r²SCAN+rVV10", "starting_structure": "a calculated one from the Open Quantum Materials Database"}, "ground_state": {"method": "r²SCAN+rVV10", "program": "dft", "energy_above_hull_meV_per_atom": 20, "magnetic_order": "none"}, "run_times": {"this_property": ["r²SCAN+rVV10 single point with band energies, 6 runs (18 atoms, 24 k-points): from 6 s (bands at 39 k-points) to 57 s (bands at 252 k-points) on 16 vCPUs, summing to 2.5 min.", "r²SCAN+rVV10 single point with band energies (18 atoms, 24 k-points, bands at 1 k-point): 17 s on 4 vCPUs (Intel Xeon).", "BoltzTraP2, band interpolation and Boltzmann transport (18 atoms, 9 bands, 777 irreducible k-points): 25 s on 4 vCPUs (AMD EPYC).", "Together these used 43 vCPU-minutes."]}}